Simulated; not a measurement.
{"series": "Loss of iPr from Sb(iPr)Z2 as a radical, in the gas", "what_changes": "the ligand Z, which stays", "about": "These values are gathered from the members' own records, and the series may have further members that aren't given here. A pair of members is compared in the methods that have both. The methods disagree on it if two put it in opposite orders, each by more than any stated margin, and it's otherwise too close to tell if one is within that margin. Signs are counted likewise. A percentage is null where the mean size is within the margin. Agreement between methods doesn't show that they're right.", "quantities": [{"quantity": "the reaction's enthalpy at 298 K, in kJ/mol", "methods_and_checks": ["Single points, in Gaussian bases, on PBE0-D3(BJ) structures, with shared vibrational and spin–orbit terms. CCSD(T) is in a triple-zeta basis, with MP2's correction to quadruple zeta. A member may never have been made. The check that follows covers only the members that are marked as within it. On 36 measured main-group bond enthalpies (nearly all to H, halogens or alkyls, and none of them to Ga or In), ωB97M-V is off by a mean of 10 kJ/mol (3.1%), and passes the marks that were set beforehand."], "members": [{"member": "SbH2(iPr) (Z = H)", "note": "It's within the check.", "ωB97M-V": 209.5, "PBE0-D3(BJ)": 203.8, "r²SCAN-D4": 186.8, "ωB97M(2)": 220.6, "CCSD(T)": 217.5}, {"member": "SbMe2(iPr) (Z = Me)", "note": "It's within the check.", "ωB97M-V": 221.1, "PBE0-D3(BJ)": 213.0, "r²SCAN-D4": 196.8, "ωB97M(2)": 232.2, "CCSD(T)": 229.5}, {"member": "Sb(iPr)3 (Z = iPr, isopropyl)", "note": "It's within the check.", "ωB97M-V": 217.8, "PBE0-D3(BJ)": 208.3, "r²SCAN-D4": 191.0, "ωB97M(2)": 227.4, "CCSD(T)": 224.6}, {"member": "Sb(iPr)Cl2 (Z = Cl)", "note": "It's within the check.", "ωB97M-V": 223.2, "PBE0-D3(BJ)": 216.0, "r²SCAN-D4": 199.5, "ωB97M(2)": 234.9, "CCSD(T)": 232.7}], "agreement": {"margin": 4.0, "all methods": {"on_each_member's_sign": {"agree": 4, "disagree": 0}, "on_each_pair's_order": {"agree": 4, "disagree": 0, "too_close_to_tell": 2}}, "PBE0-D3(BJ) against ωB97M-V": {"on_each_member's_sign": {"agree": 4, "disagree": 0}, "on_each_pair's_order": {"agree": 4, "disagree": 0, "too_close_to_tell": 2}, "mean_difference": -7.62, "mean_absolute_difference_as_percent_of_the_mean_size": 3.5, "mean_absolute_difference_in_changes_between_members_as_percent_of_their_mean_size": 27.7}, "r²SCAN-D4 against ωB97M-V": {"on_each_member's_sign": {"agree": 4, "disagree": 0}, "on_each_pair's_order": {"agree": 4, "disagree": 0, "too_close_to_tell": 2}, "mean_difference": -24.4, "mean_absolute_difference_as_percent_of_the_mean_size": 11.2, "mean_absolute_difference_in_changes_between_members_as_percent_of_their_mean_size": 29.1}, "ωB97M(2) against ωB97M-V": {"on_each_member's_sign": {"agree": 4, "disagree": 0}, "on_each_pair's_order": {"agree": 4, "disagree": 0, "too_close_to_tell": 2}, "mean_difference": 10.9, "mean_absolute_difference_as_percent_of_the_mean_size": 5.0, "mean_absolute_difference_in_changes_between_members_as_percent_of_their_mean_size": 14.2}, "CCSD(T) against ωB97M-V": {"on_each_member's_sign": {"agree": 4, "disagree": 0}, "on_each_pair's_order": {"agree": 4, "disagree": 0, "too_close_to_tell": 2}, "mean_difference": 8.17, "mean_absolute_difference_as_percent_of_the_mean_size": 3.8, "mean_absolute_difference_in_changes_between_members_as_percent_of_their_mean_size": 19.1}}}, {"quantity": "the length of the bond that breaks, in Å", "methods_and_checks": ["Relaxed in PBE0-D3(BJ), in the DFT code. On 33 measured gas-phase bond lengths, PBE0-D3(BJ) is off by a mean of 0.009 Å (0.5%), and passes the marks that were set beforehand."], "members": [{"member": "SbH2(iPr) (Z = H)", "PBE0-D3(BJ)": 2.183}, {"member": "SbMe2(iPr) (Z = Me)", "PBE0-D3(BJ)": 2.18}, {"member": "Sb(iPr)3 (Z = iPr, isopropyl)", "PBE0-D3(BJ)": 2.191}, {"member": "Sb(iPr)Cl2 (Z = Cl)", "PBE0-D3(BJ)": 2.17}]}]}